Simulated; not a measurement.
{"material": "Ge/Si₀.₃₄₃₇₅Ge₀.₆₅₆₂₅ on Ge(001)", "family": "junctions of silicon, germanium and tin", "design": {"substrate": "Ge", "face": "001", "first": "Ge", "second": "Si0.34375Ge0.65625"}, "junction": "Ge/Si₀.₃₄₃₇₅Ge₀.₆₅₆₂₅ on Ge(001)", "substrate": "Ge", "face": "001", "method": "VASP. Each layer is strained to the substrate's lattice and relaxed in r²SCAN+rVV10. Its band edges are HSE06's, plus the shift that spin–orbit coupling gives the valence edge in r²SCAN. A superlattice of the two, relaxed in r²SCAN, lines them up. An alloy's conduction edge is the centre of its lowest unfolded valley. Its valence edge comes from the centre of its cell's three top levels, split again by the standard three-band formula, with its parents' calculated splitting under this strain and the cell's own strength of spin–orbit coupling.", "check_against_measurements": {"summary": "Against 19 measured junctions on (001), the barrier for holes missed by 0.10 eV on average, which passed narrowly. Most were measured by only one laboratory each, 17 have pure silicon as one side, and only three differ in tin, by up to 10%. The four barriers for electrons all join silicon to alloys with at most 35% germanium, so those in germanium-rich or tin alloys are unchecked, as are junctions of germanium with its tin alloys, the (110) face and the gaps.", "properties": {"barrier for holes": {"bar": "met", "least_change_taken_as_resolved": "0.2 eV"}, "barrier for electrons": {"bar": "missed, with only four measured junctions against the six needed, though those were 0.05 eV off on average", "least_change_taken_as_resolved": "0.2 eV"}}}, "limits": "The atoms are at rest and the interfaces abrupt. Each layer is taken as coherent and uniform, whether or not it could be grown so. This method's gaps are mostly too small, by up to about 0.3 eV in cubic III–V compounds, 0.5 in cubic II–VI ones and 0.9 in ZnO, so it can close a narrow gap that is really open. Against the centre of the top levels in cells of 256 atoms, in r²SCAN without spin–orbit coupling, an alloy's valence edge was mostly within 0.04 eV, but up to 0.12 too low in alloys of very unlike anions, whose highest, partly localised level lay up to 0.18 above it. The small cell also mixes the valleys, so the conduction edge can lie 0.3 eV above the cell's lowest level, and is then uncertain by about 0.1.", "definition": "A barrier is the step in energy that a carrier meets in passing from the first layer into the second, as the mean of the superlattice's two interfaces. For electrons it is the second layer's conduction edge less the first's, and for holes the first layer's valence edge less the second's.", "barriers_eV": {"HSE06": {"electrons": -0.179, "holes": 0.139}, "HSE06 with spin–orbit coupling": {"electrons": -0.179, "holes": 0.2}}, "alignment_as_calculated": "of type II, with electrons in the second layer and holes in the first, whose edges lie 0.54 eV apart, though its smaller barrier is near enough to zero for the method's error to change the type", "first_layer": {"material": "Ge", "cell": "four atoms", "unstrained_a_by_Vegards_law_A": 5.65, "mean_strain_in_plane_percent": 0.0, "strain_along_growth_axis_percent": 0.0, "mean_tensile_stress_in_plane_GPa": -0.0, "mean_bond_lengths_A": {"Ge–Ge": 2.447}, "band_gap_eV": {"HSE06": 0.812, "HSE06 with spin–orbit coupling": 0.716}, "HSE06_valleys_above_conduction_edge_eV": {"L": [-0.0, -0.0, 0.0, 0.0], "Γ": [0.09], "Δ": [0.24, 0.24, 0.24], "X": [0.44, 0.44, 0.44]}, "r2SCAN_splitting_of_top_two_valence_bands_eV": 0.0, "structure_before_relaxing": {"cell_A": [[3.995, 0.0, 0.0], [0.0, 3.995, 0.0], [0.0, 0.0, 5.65]], "symbols": ["Ge", "Ge", "Ge", "Ge"], "positions_A": [[0.0, 0.0, 0.706], [1.998, 0.0, 2.119], [1.998, 1.998, 3.531], [0.0, 1.998, 4.944]]}, "structure_after_relaxing": {"cell_A": [[3.995, 0.0, 0.0], [0.0, 3.995, 0.0], [0.0, 0.0, 5.65]], "symbols": ["Ge", "Ge", "Ge", "Ge"], "positions_A": [[0.0, 0.0, 0.706], [1.998, 0.0, 2.119], [1.998, 1.998, 3.531], [0.0, 1.998, 4.944]]}}, "second_layer": {"material": "Si0.34375Ge0.65625", "cell": "one special quasirandom structure of 32 atoms", "unstrained_a_by_Vegards_law_A": 5.575, "mean_strain_in_plane_percent": 1.35, "strain_along_growth_axis_percent": -1.18, "mean_tensile_stress_in_plane_GPa": 2.2, "mean_bond_lengths_A": {"Ge–Ge": 2.452, "Si–Ge": 2.415, "Si–Si": 2.376}, "band_gap_eV": {"HSE06": 0.772, "HSE06 with spin–orbit coupling": 0.737}, "HSE06_valleys_above_conduction_edge_eV": {"Δ": [0.27, 0.26, 0.0], "X": [0.38, 0.38, 0.14], "L": [0.29, 0.27, 0.27, 0.29], "Γ": [0.93]}, "splitting_of_top_two_valence_bands_from_its_parents_under_this_strain_eV": 0.14, "small_cells_own_highest_level_above_the_valence_edge_eV": -0.0, "structure_before_relaxing": {"cell_A": [[7.99, 0.0, 0.0], [0.0, 7.99, 0.0], [0.0, 0.0, 11.011]], "symbols": ["Ge", "Ge", "Ge", "Si", "Si", "Ge", "Ge", "Ge", "Ge", "Ge", "Si", "Ge", "Si", "Si", "Si", "Ge", "Ge", "Ge", "Ge", "Ge", "Si", "Si", "Ge", "Ge", "Ge", "Si", "Si", "Ge", "Ge", "Ge", "Si", "Ge"], "positions_A": [[0.0, 0.0, 0.688], [1.998, 0.0, 2.065], [1.998, 1.998, 3.441], [0.0, 1.998, 4.817], [0.0, 0.0, 6.194], [1.998, 0.0, 7.57], [1.998, 1.998, 8.946], [0.0, 1.998, 10.323], [0.0, 3.995, 0.688], [1.998, 3.995, 2.065], [1.998, 5.993, 3.441], [0.0, 5.993, 4.817], [0.0, 3.995, 6.194], [1.998, 3.995, 7.57], [1.998, 5.993, 8.946], [0.0, 5.993, 10.323], [3.995, 0.0, 0.688], [5.993, 0.0, 2.065], [5.993, 1.998, 3.441], [3.995, 1.998, 4.817], [3.995, 0.0, 6.194], [5.993, 0.0, 7.57], [5.993, 1.998, 8.946], [3.995, 1.998, 10.323], [3.995, 3.995, 0.688], [5.993, 3.995, 2.065], [5.993, 5.993, 3.441], [3.995, 5.993, 4.817], [3.995, 3.995, 6.194], [5.993, 3.995, 7.57], [5.993, 5.993, 8.946], [3.995, 5.993, 10.323]]}, "structure_after_relaxing": {"cell_A": [[7.99, 0.0, 0.0], [0.0, 7.99, 0.0], [0.0, 0.0, 11.018]], "symbols": ["Ge", "Ge", "Ge", "Si", "Si", "Ge", "Ge", "Ge", "Ge", "Ge", "Si", "Ge", "Si", "Si", "Si", "Ge", "Ge", "Ge", "Ge", "Ge", "Si", "Si", "Ge", "Ge", "Ge", "Si", "Si", "Ge", "Ge", "Ge", "Si", "Ge"], "positions_A": [[0.004, -0.017, 0.681], [1.989, -0.03, 2.094], [1.968, 1.989, 3.489], [-0.003, 2.0, 4.881], [-0.028, 0.01, 6.192], [1.994, -0.026, 7.542], [1.993, 2.025, 8.922], [-0.005, 1.999, 10.332], [-0.031, 4.015, 0.706], [1.994, 4.023, 2.1], [1.993, 5.999, 3.468], [-0.003, 5.989, 4.826], [0.025, 3.984, 6.198], [1.967, 4.021, 7.563], [1.989, 5.968, 8.911], [-0.005, 5.992, 10.27], [3.991, -0.014, 0.687], [6.001, -0.028, 2.093], [6.024, 2.025, 3.468], [4.0, 1.974, 4.861], [4.024, -0.016, 6.212], [5.997, -0.027, 7.54], [5.996, 1.967, 8.914], [3.999, 2.003, 10.327], [4.026, 4.01, 0.712], [5.997, 4.023, 2.1], [5.998, 5.968, 3.447], [4.0, 6.016, 4.803], [3.968, 4.011, 6.219], [6.023, 4.021, 7.562], [6.0, 6.02, 8.905], [3.999, 5.988, 10.265]]}}, "superlattice_before_relaxing": {"cell_A": [[7.99, 0.0, 0.0], [0.0, 7.99, 0.0], [0.0, 0.0, 33.477]], "symbols": ["Ge", "Ge", "Ge", "Ge", "Ge", "Ge", "Ge", "Ge", "Ge", "Ge", "Ge", "Ge", "Ge", "Ge", "Ge", "Ge", "Ge", "Ge", "Ge", "Ge", "Ge", "Ge", "Ge", "Ge", "Ge", "Ge", "Ge", "Ge", "Ge", "Ge", "Ge", "Ge", "Ge", "Ge", "Ge", "Ge", "Ge", "Ge", "Ge", "Ge", "Ge", "Ge", "Ge", "Ge", "Ge", "Ge", "Ge", "Ge", "Ge", "Ge", "Ge", "Si", "Si", "Ge", "Ge", "Ge", "Ge", "Ge", "Si", "Ge", "Si", "Si", "Si", "Ge", "Ge", "Ge", "Ge", "Ge", "Si", "Si", "Ge", "Ge", "Ge", "Si", "Si", "Ge", "Ge", "Ge", "Si", "Ge", "Ge", "Ge", "Ge", "Si", "Ge", "Ge", "Si", "Ge", "Ge", "Ge", "Ge", "Ge", "Ge", "Si", "Si", "Ge"], "positions_A": [[7.99, 7.99, 0.706], [1.998, 7.99, 2.119], [1.998, 1.998, 3.531], [7.99, 1.998, 4.944], [7.99, 7.99, 6.356], [1.998, 7.99, 7.769], [1.998, 1.998, 9.181], [7.99, 1.998, 10.594], [7.99, 7.99, 12.006], [1.998, 7.99, 13.419], [1.998, 1.998, 14.831], [7.99, 1.998, 16.244], [7.99, 3.995, 0.706], [1.998, 3.995, 2.119], [1.998, 5.993, 3.531], [7.99, 5.993, 4.944], [7.99, 3.995, 6.356], [1.998, 3.995, 7.769], [1.998, 5.993, 9.181], [7.99, 5.993, 10.594], [7.99, 3.995, 12.006], [1.998, 3.995, 13.419], [1.998, 5.993, 14.831], [7.99, 5.993, 16.244], [3.995, 7.99, 0.706], [5.993, 7.99, 2.119], [5.993, 1.998, 3.531], [3.995, 1.998, 4.944], [3.995, 7.99, 6.356], [5.993, 7.99, 7.769], [5.993, 1.998, 9.181], [3.995, 1.998, 10.594], [3.995, 7.99, 12.006], [5.993, 7.99, 13.419], [5.993, 1.998, 14.831], [3.995, 1.998, 16.244], [3.995, 3.995, 0.706], [5.993, 3.995, 2.119], [5.993, 5.993, 3.531], [3.995, 5.993, 4.944], [3.995, 3.995, 6.356], [5.993, 3.995, 7.769], [5.993, 5.993, 9.181], [3.995, 5.993, 10.594], [3.995, 3.995, 12.006], [5.993, 3.995, 13.419], [5.993, 5.993, 14.831], [3.995, 5.993, 16.244], [0.004, 7.973, 17.631], [1.989, 7.961, 19.044], [1.968, 1.989, 20.439], [7.987, 2.0, 21.831], [7.962, 0.01, 23.142], [1.994, 7.964, 24.492], [1.993, 2.025, 25.872], [7.985, 1.999, 27.282], [7.959, 4.015, 17.656], [1.994, 4.023, 19.05], [1.993, 5.999, 20.418], [7.987, 5.989, 21.776], [0.025, 3.984, 23.148], [1.967, 4.021, 24.513], [1.989, 5.968, 25.861], [7.986, 5.992, 27.22], [3.991, 7.977, 17.637], [6.001, 7.962, 19.043], [6.024, 2.025, 20.418], [4.0, 1.974, 21.811], [4.024, 7.974, 23.162], [5.997, 7.963, 24.49], [5.996, 1.967, 25.864], [3.999, 2.003, 27.277], [4.026, 4.01, 17.662], [5.997, 4.023, 19.05], [5.998, 5.968, 20.397], [4.0, 6.016, 21.753], [3.968, 4.011, 23.169], [6.023, 4.021, 24.512], [6.0, 6.02, 25.855], [3.999, 5.988, 27.215], [0.004, 7.973, 28.649], [1.989, 7.961, 30.062], [1.968, 1.989, 31.457], [7.987, 2.0, 32.849], [7.959, 4.015, 28.674], [1.994, 4.023, 30.069], [1.993, 5.999, 31.436], [7.987, 5.989, 32.794], [3.991, 7.977, 28.655], [6.001, 7.962, 30.061], [6.024, 2.025, 31.436], [4.0, 1.974, 32.829], [4.026, 4.01, 28.68], [5.997, 4.023, 30.068], [5.998, 5.968, 31.415], [4.0, 6.016, 32.771]]}, "superlattice_after_relaxing": {"cell_A": [[7.99, 0.0, 0.0], [0.0, 7.99, 0.0], [0.0, 0.0, 33.477]], "symbols": ["Ge", "Ge", "Ge", "Ge", "Ge", "Ge", "Ge", "Ge", "Ge", "Ge", "Ge", "Ge", "Ge", "Ge", "Ge", "Ge", "Ge", "Ge", "Ge", "Ge", "Ge", "Ge", "Ge", "Ge", "Ge", "Ge", "Ge", "Ge", "Ge", "Ge", "Ge", "Ge", "Ge", "Ge", "Ge", "Ge", "Ge", "Ge", "Ge", "Ge", "Ge", "Ge", "Ge", "Ge", "Ge", "Ge", "Ge", "Ge", "Ge", "Ge", "Ge", "Si", "Si", "Ge", "Ge", "Ge", "Ge", "Ge", "Si", "Ge", "Si", "Si", "Si", "Ge", "Ge", "Ge", "Ge", "Ge", "Si", "Si", "Ge", "Ge", "Ge", "Si", "Si", "Ge", "Ge", "Ge", "Si", "Ge", "Ge", "Ge", "Ge", "Si", "Ge", "Ge", "Si", "Ge", "Ge", "Ge", "Ge", "Ge", "Ge", "Si", "Si", "Ge"], "positions_A": [[7.984, 8.008, 0.697], [1.992, 7.988, 2.12], [1.997, 1.996, 3.535], [7.991, 1.996, 4.949], [7.991, 7.99, 6.362], [1.998, 7.99, 7.772], [1.998, 1.997, 9.183], [7.991, 1.997, 10.596], [7.992, 7.991, 12.011], [1.999, 7.992, 13.428], [1.999, 2.005, 14.841], [7.986, 2.006, 16.247], [7.99, 3.976, 0.708], [1.994, 3.996, 2.128], [1.994, 5.993, 3.537], [7.991, 5.994, 4.952], [7.991, 3.994, 6.36], [1.998, 3.995, 7.772], [1.998, 5.993, 9.183], [7.991, 5.993, 10.597], [7.991, 3.994, 12.007], [1.999, 3.993, 13.416], [2.001, 5.986, 14.831], [7.986, 5.985, 16.23], [4.001, 7.981, 0.721], [5.998, 7.988, 2.13], [5.994, 1.997, 3.538], [3.995, 1.996, 4.947], [3.995, 7.989, 6.359], [5.992, 7.99, 7.772], [5.993, 1.997, 9.184], [3.994, 1.997, 10.595], [3.994, 7.991, 12.009], [5.992, 7.992, 13.418], [5.992, 1.999, 14.831], [4.0, 2.004, 16.252], [3.995, 4.002, 0.728], [5.996, 3.996, 2.13], [5.997, 5.992, 3.54], [3.995, 5.993, 4.945], [3.995, 3.995, 6.358], [5.993, 3.995, 7.772], [5.993, 5.993, 9.185], [3.994, 5.993, 10.596], [3.995, 3.994, 12.004], [5.991, 3.993, 13.415], [5.99, 5.991, 14.822], [4.0, 5.987, 16.245], [-0.002, 7.983, 17.63], [1.987, 7.968, 19.047], [1.966, 1.987, 20.454], [7.987, 2.0, 21.841], [7.961, 0.009, 23.143], [1.993, 7.963, 24.489], [1.993, 2.026, 25.866], [7.985, 1.998, 27.277], [7.964, 4.005, 17.667], [1.993, 4.017, 19.067], [1.993, 6.002, 20.419], [7.988, 5.989, 21.778], [0.025, 3.986, 23.149], [1.967, 4.023, 24.511], [1.988, 5.968, 25.856], [7.986, 5.995, 27.212], [3.997, 7.988, 17.651], [6.004, 7.969, 19.055], [6.026, 2.026, 20.432], [4.001, 1.973, 21.818], [4.024, 7.973, 23.163], [5.997, 7.962, 24.488], [5.996, 1.966, 25.859], [3.999, 2.003, 27.27], [4.022, 3.999, 17.679], [5.998, 4.017, 19.058], [6.0, 5.967, 20.397], [4.0, 6.018, 21.753], [3.968, 4.013, 23.169], [6.023, 4.023, 24.51], [6.0, 6.022, 25.849], [3.999, 5.989, 27.205], [0.005, 7.972, 28.645], [1.992, 7.959, 30.059], [1.969, 1.999, 31.439], [7.985, 2.002, 32.811], [7.957, 4.017, 28.663], [1.994, 4.025, 30.049], [1.997, 5.989, 31.426], [7.986, 5.986, 32.77], [3.989, 7.975, 28.645], [5.997, 7.96, 30.049], [6.021, 2.025, 31.414], [4.001, 2.0, 32.809], [4.027, 4.013, 28.667], [5.996, 4.026, 30.056], [5.993, 5.968, 31.403], [4.0, 5.989, 32.768]]}, "run_times": ["r²SCAN+rVV10 relaxation of a strained layer in VASP, 2 runs (4 to 32 atoms): 76 to 1,752 s each on 16 vCPUs (AMD EPYC, Intel Xeon).", "r²SCAN and HSE06 levels of a strained layer in VASP, 2 runs (4 to 32 atoms): 237 to 2,561 s each on 16 vCPUs (AMD EPYC, Intel Xeon).", "r²SCAN levels of a strained layer, without and with spin–orbit coupling, in VASP, 2 runs (4 to 32 atoms): 44 to 534 s each on 16 vCPUs (AMD EPYC).", "r²SCAN relaxation of the superlattice in VASP (96 atoms): 1,025 s on 60 vCPUs (Intel Xeon)."]}